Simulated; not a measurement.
{"formula": "SrAu4Al8Si", "space_group": "P4mm", "property": "plasma frequency and Fermi velocity", "method": {"name": "r²SCAN", "program": "The DFT code and BoltzTraP2 26.3.1", "known_error": "In our tests on 28 metals, its plasma frequencies missed the measured ones by 13% in the median and were mostly too high, most of all in the magnets Fe and FeSn, at 1.7 and 2.6 times the measured."}, "notes": ["BoltzTraP2 interpolated the bands from 540 irreducible k-points. The sums over the Fermi surface are at 300 K, without spin–orbit coupling. The plasma frequency is Drude's, unscreened. All electrons are taken to have one mean free path λ, which isn't calculated. Correlations that make electrons heavier are left out."], "values": {"plasma_frequency_eV": 4.59, "rms_fermi_velocity_1e5_m_per_s": 7.41, "resistivity_times_mean_free_path_1e-16_ohm_m2": 18.5, "lowest_plasma_frequency_eV": 2.54, "highest_plasma_frequency_eV": 5.33, "resistivity_times_mean_free_path_along_best_axis_1e-16_ohm_m2": 14.2, "resistivity_times_mean_free_path_along_worst_axis_1e-16_ohm_m2": 48.8}, "structure": {"cell": {"a": 4.277, "c": 14.438}, "sites": [["Sr", "1a", 0, 0, 0], ["Au", "1a", 0, 0, 0.2874], ["Au", "1a", 0, 0, 0.7009], ["Au", "1b", 0.5, 0.5, 0.4946], ["Au", "1b", 0.5, 0.5, 0.9075], ["Al", "2c", 0.5, 0, 0.1887], ["Al", "2c", 0.5, 0, 0.3915], ["Al", "2c", 0.5, 0, 0.5993], ["Al", "2c", 0.5, 0, 0.8037], ["Si", "1b", 0.5, 0.5, 0.0827]], "relaxed_in": "r²SCAN", "starting_structure": "a calculated one, made by putting other elements into a structure from the Materials Project or the Crystallography Open Database and relaxing it with the learned potential PET-OMat"}, "ground_state": {"method": "r²SCAN", "program": "dft", "energy_above_hull_meV_per_atom": 13, "magnetic_order": "none"}, "notes_on_the_results": {"notes": ["The plasma frequency is 5.33 eV in the ab plane and 2.54 along c, with a root mean square of 4.59. On their own k-mesh, these sums have 0.28 states per eV and atom at the Fermi level.", "The resistivity times λ is 14.2 × 10⁻¹⁶ Ω m² in the ab plane and 48.8 along c, with a harmonic mean of 18.5.", "The remaining notes are on the crystal's structure and ground state.", "The crystal lies 13 meV per atom above another structure of this formula, one built by analogy with a form of SmAu₄Al₈Si, in space group I4/mmm."]}, "run_times": {"this_property": ["r²SCAN single point with band energies, 7 runs (14 atoms, 243 k-points): from 13 s (bands at 44 k-points) to 38 s (bands at 540 k-points) on 16 vCPUs (AMD EPYC), summing to 2.8 min.", "BoltzTraP2, band interpolation and Boltzmann transport, 4 runs (14 atoms, 6 bands): from 4 s (44 irreducible k-points) to 7 s (540 irreducible k-points) on 4 vCPUs (AMD EPYC), summing to 21 s.", "Together these used 46 vCPU-minutes."]}}